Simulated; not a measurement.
{"formula": "Bi2Ge2O7", "space_group": "C2/m", "property": "point defect", "of": {"defect": "O vacancy", "site": ["O", "4i", 0.3816, 0, 0.7513]}, "method": {"name": "r²SCAN supercell at one k-point, searched from several starting structures in PBEsol, corrected for its size, and set against HSE06's band edges", "program": "VASP 6.6.1, with our DFT code for the band edges and the permittivity, and pydefect 0.10.1 for the correction", "known_error": "Seven anion vacancies' levels were 0.6 eV from measured ones on average; formation energies were 0.5 eV off for Schottky and Frenkel pairs, nearly all in halides, and a like calculation of neutral oxygen vacancies was 0.8 eV off."}, "notes": ["The band edges are HSE06's, by our DFT code, 3.2 eV apart. Aligned by the mean electrostatic potential, HSE06's valence-band top lies 0.49 eV below r²SCAN's, and its conduction-band bottom 0.24 eV above r²SCAN's, whose gap is 2.42 eV with the supercell's settings. These values leave out spin–orbit coupling, which narrows the ground state's gap by 0.37 eV. Unless it is said below, a deep level stays put while those edges move, so its depth changes by that edge's shift.", "The remaining notes are on the crystal's structure and ground state.", "With spin–orbit coupling a gap in r²SCAN is usually too narrow, so it needn't be nearer the real one than the gap without."], "caution": "Some of these results are doubtful; see the notes after them.", "values": {"stable_charges": null, "transition_levels": null, "formation_energy_with_fermi_level_at_valence_band_top_eV": null, "formation_energy_with_fermi_level_in_mid_gap_eV": null}, "structure": {"cell": {"a": 7.324, "b": 9.102, "c": 4.935, "beta": 99.45}, "sites": [["Bi", "4g", 0, 0.2992, 0], ["Ge", "4i", 0.2296, 0, 0.4336], ["O", "2c", 0, 0, 0.5], ["O", "4i", 0.3816, 0, 0.7513], ["O", "8j", 0.2614, 0.1588, 0.2494]], "relaxed_in": "r²SCAN", "starting_structure": "a calculated one, made by putting other elements into a structure from the Materials Project or the Crystallography Open Database and relaxing it with the learned potential PET-OMat"}, "ground_state": {"method": "r²SCAN", "program": "our DFT code", "energy_above_hull_meV_per_atom": 48, "magnetic_order": "none"}, "notes_on_the_results": {"notes": ["Charges from +2 to 0 were calculated, in a supercell of 66 atoms whose images lie 9.9 Å apart. There, at one mean-value k-point, away from Γ, VASP relaxed seven defect structures with PBEsol, and then, with r²SCAN, the best at each charge that the defect held. A relaxation stops, often at its first step in the second functional, once it is predicted to gain under 4 meV more in the first or 8 meV in the second, and that gain is counted. One that runs out of steps may have up to 50 meV left. The size correction (after Kumagai and Oba) uses a static permittivity of 15 to 30 by axis. Of two sites it is on the one that is lowest at a charge of +2, by 0.64 eV in PBEsol. Its other charges were started only there, and on another site its levels may differ.", "The defect's levels aren't settled, since the perfect crystal itself gains by the distortion that the defect sets off.", "What follows is what came out all the same, and none of it is settled. Started from the distortion around one of the defect's states, the perfect supercell falls by 0.16 eV in PBEsol, and each state's energy may hold a gain of that kind. As the Fermi level rises through the gap, the defect's charge goes from +2 to 0. (+2/0) lies 1.03 eV above the valence-band top and 2.13 eV below the conduction-band bottom. It takes more than one electron at once, but there the charge +1 lies 0.00 eV higher, so near that a negative U isn't shown.", "At a charge of +2, its nearest Ge (at first 1.77 Å away) moves about 0.5 Å outwards. At a charge of 0, its nearest Ge (at first 1.77 Å away) moves about 0.3 Å inwards.", "Formation energy, not settled: 1.27 eV with the Fermi level in mid-gap (−0.79 eV at the valence-band top and 1.27 eV at the conduction-band bottom), under the conditions of growth that favour the defect most, with a chemical potential, counted from the element at 0 K, of −2.35 eV for O, in equilibrium with elemental Bi, solid GeO₂ from the Materials Project and solid Bi₄Ge₃O₁₂ from the Materials Project. Under the conditions that favour it least, it costs 1.25 eV more. Where the energy is below zero, the defect would form until it had moved the Fermi level. These energies put the crystal 48 meV per atom above its competing phases of other formulas, so it is taken as level with them, which narrows the chemical potentials' range or fixes them.", "At a charge of +2 the defect can capture an electron from the conduction-band bottom, which frees 2.13 eV. Its luminescence isn't settled, since its levels aren't, so these numbers are only for information. The atoms then move, by 6.9 amu^½ Å in mass-weighted distance, and give 1.54 eV to phonons, so the emission peaks at 0.59 eV. Of that relaxation, 0.30 eV is the correction for the cell's size, mostly for the ions' polarisation beyond it. The motion and its forces are only those within the cell. By the forces that set off that motion, the phonons' mean energy is 32 meV, and so the Huang–Rhys factor is 48. That makes the band 0.52 eV wide at half its height in the cold, and 0.70 eV at 300 K. The two states' parabolas cross 0.06 eV up, which is the classical barrier to capture without light. Any error in HSE06's gap passes into these energies. This capture is at the level (+2/+1), 1.03 eV above the valence-band top and 2.13 eV below the conduction-band bottom. That isn't among the levels above, since the state at a charge of +1 misses being stable by 0.00 eV where it comes nearest. In that state, with one unpaired electron and 59% of the atoms' spin on one Ge and two O, its nearest Ge (at first 1.77 Å away) moves about 0.05 Å inwards.", "It didn't settle on every site, so a lower one may have been missed. No run was made at a negative charge, since the search stops where PBEsol shows no level of the defect's own for more electrons, so such a state isn't ruled out.", "The remaining notes are on the crystal's structure and ground state.", "Learned potentials relaxed some other structures of this formula and put them higher, and DFT didn't calculate them, so one may still be lower.", "Without spin–orbit coupling, a wide gap in r²SCAN of an oxide of Bi is typically within about 10% of the measured edge of absorption."]}, "run_times": {"this_property": ["Our DFT code, r²SCAN single point (11 atoms, 60 k-points): 6 s on 4 vCPUs (AMD EPYC).", "Our DFT code, HSE06 single point with band energies (11 atoms, 75 k-points, bands at 3 k-points): 62 s on 16 vCPUs (AMD EPYC).", "Our DFT code, r²SCAN single point with band energies (11 atoms, 135 k-points, bands at 4 k-points): 8 s on 4 vCPUs (AMD EPYC).", "Our DFT code, r²SCAN DFPT Γ-point phonons, permittivity and Born charges with their ground state (11 atoms, 96 k-points, further k-points of its own for the field's response): 31 s on 16 vCPUs (AMD EPYC).", "Our DFT code, r²SCAN DFPT Γ-point phonons with their ground state (11 atoms, 384 k-points): 53 s on 16 vCPUs (AMD EPYC).", "pydefect, finite-size charge corrections, 10 runs: 2 to 3 s each on 4 vCPUs, summing to 25 s.", "Its runs, timed or not, include those on the perfect crystal, and any on an element, but not those behind its hull of competing phases."]}}